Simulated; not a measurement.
{"formula": "Ta4MoFe3", "space_group": "Pmmm", "property": "plasma frequency and Fermi velocity", "method": {"name": "r²SCAN", "program": "The DFT code and BoltzTraP2 26.3.1", "known_error": "In our tests on 28 metals, its plasma frequencies missed the measured ones by 13% in the median and were mostly too high, most of all in the magnets Fe and FeSn, at 1.7 and 2.6 times the measured."}, "notes": ["BoltzTraP2 interpolated the bands from 4633 irreducible k-points. The sums over the Fermi surface are at 300 K, without spin–orbit coupling, averaged over magnetic domains. The plasma frequency is Drude's, unscreened. All electrons are taken to have one mean free path λ, which isn't calculated. Correlations that make electrons heavier are left out.", "These are the figures of the magnetic order that is given, and can change much with that order.", "The remaining notes are on the crystal's structure and ground state.", "r²SCAN puts the magnetic metals Cr, Fe and Co too low in energy beside many of their compounds, so one that has been made can seem unstable, most of all where that element is among its competing phases.", "r²SCAN can give a metal moments that are too large, or that the real one lacks, and can choose the wrong order."], "caution": "The crystal's structure or ground state is in some doubt; see the notes after the results.", "values": {"plasma_frequency_eV": 3.26, "rms_fermi_velocity_1e5_m_per_s": 3.02, "resistivity_times_mean_free_path_1e-16_ohm_m2": 15.4, "lowest_plasma_frequency_eV": 3.14, "highest_plasma_frequency_eV": 3.35, "resistivity_times_mean_free_path_along_best_axis_1e-16_ohm_m2": 14.4, "resistivity_times_mean_free_path_along_worst_axis_1e-16_ohm_m2": 16.8}, "structure": {"cell": {"a": 3.134, "b": 4.379, "c": 8.705}, "sites": [["Ta", "1a", 0, 0, 0], ["Ta", "1c", 0, 0, 0.5], ["Ta", "2r", 0, 0.5, 0.2561], ["Mo", "1f", 0.5, 0.5, 0], ["Fe", "1h", 0.5, 0.5, 0.5], ["Fe", "2s", 0.5, 0, 0.2567]], "relaxed_in": "r²SCAN", "starting_structure": "a calculated one from the Alexandria database"}, "ground_state": {"method": "r²SCAN", "program": "dft", "energy_above_hull_meV_per_atom": 60, "magnetic_order": "antiferromagnetic"}, "notes_on_the_results": {"notes": ["The plasma frequency is 3.35 eV along b, 3.30 along a and 3.14 along c, with a root mean square of 3.26. On their own k-mesh, these sums have 0.67 states per eV and atom at the Fermi level.", "The resistivity times λ is 14.4 × 10⁻¹⁶ Ω m² along a, 15.3 along b and 16.8 along c, with a harmonic mean of 15.4.", "The remaining notes are on the crystal's structure and ground state.", "In its magnetic order, a distortion strains the crystal by up to 0.8% and shifts atoms by up to 0.04 Å, which is averaged out in the structure that is given."]}, "run_times": {"this_property": ["r²SCAN single point with band energies, 25 runs (16 atoms, 352 k-points, spin-polarised): from 57 s (bands at 100 k-points) to 2.0 min (bands at 320 k-points) on 16 vCPUs, summing to 34 min.", "BoltzTraP2, band interpolation and Boltzmann transport, 4 runs (16 atoms, 22 bands): from 3 s (100 irreducible k-points) to 22 s (1,721 irreducible k-points) on 4 vCPUs (AMD EPYC), summing to 36 s.", "BoltzTraP2, band interpolation and Boltzmann transport (16 atoms, 22 bands, 4,633 irreducible k-points): 52 s on 32 vCPUs (AMD EPYC).", "Together these used 9.5 vCPU-hours."]}}